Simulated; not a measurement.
{"formula": "Hf6RhBi2", "space_group": "P-62m", "property": "orbital make-up of the electronic states", "method": {"name": "r²SCAN, with Löwdin's projections of the states", "program": "our DFT code", "known_error": "In our tests on 61 crystals, our DFT code and VASP agreed within 0.05 eV on a centre and 1 point on a share nine times in ten, but another choice of orbitals often changes a share by 10 to 60% of itself, and typically moves a centre by 0.1 eV, or by 0.3 for an early metal's d and 0.7 for a metal's p."}, "notes": ["Our DFT code projects the states on free atoms' orbitals, made orthogonal by Löwdin's method, and our own script averages over energy, so counts and shares are approximate.", "A shell's centre is the mean energy of the middle 80% of its filled states, over all its element's atoms, and its marks are the means around their 10% and 90% points. Its count includes its share of the bonds, so a formally empty shell has one too.", "Energies are from the Fermi level, and states are counted down to −12 eV, or −17 for Hf 5d, Bi 6s and Bi 6p. A shell may have gaps between its marks, so its centre is a mean and needn't be a level. Weight in a distant band can pull a mark far out, and the centre too.", "Densities of states are of both spins, and are converged to about 5%, except beside narrow peaks and in dips. Those at the Fermi level are averaged over about 0.1 eV, so beside a steep edge they take in its tail.", "The rest of the states lies in shells that aren't named, such as most elements' outer s, or in no orbital, as between the atoms. Most metals' empty p shells aren't projected on, so their neighbours' counts and shares take in part of that weight.", "These states are calculated without spin–orbit coupling, which would split Bi 6p and Hf 5d."], "structure": {"cell": {"a": 7.893, "c": 3.634}, "sites": [["Hf", "3f", 0.3949, 0, 0], ["Hf", "3g", 0.7558, 0, 0.5], ["Rh", "1a", 0, 0, 0], ["Bi", "2d", "1/3", "2/3", 0.5]], "relaxed_in": "r²SCAN", "starting_structure": "a calculated one from the Open Quantum Materials Database"}, "values": {"filled_shells": {"Hf 5d": {"electrons_per_atom": 3.1, "centre_eV": -1.96, "lower_mark_eV": -5.1, "upper_mark_eV": -0.4}, "Rh 4d": {"electrons_per_atom": 8.2, "centre_eV": -3.45, "lower_mark_eV": -4.3, "upper_mark_eV": -1.9}, "Bi 6s": {"electrons_per_atom": 1.5, "centre_eV": -12.09, "lower_mark_eV": -12.8, "upper_mark_eV": -9.1}, "Bi 6p": {"electrons_per_atom": 3.6, "centre_eV": -3.9, "lower_mark_eV": -5.8, "upper_mark_eV": -1.5}}, "states_at_the_fermi_level_per_eV_per_atom": 0.51, "mean_states_per_eV_per_atom_in_ranges_from_the_fermi_level": {"−1.5 to 0 eV": 0.9, "−0.3 to 0 eV": 0.55, "0 to 0.3 eV": 0.51, "0 to 1.5 eV": 0.68}, "shares_at_the_fermi_level_percent": {"Hf 5d": 84, "Rh 4d": 6, "Bi 6p": 2, "the rest": 8}, "states_at_the_fermi_level_per_eV_per_atom_of_its_element": {"Hf 5d": 0.64, "Rh 4d": 0.29, "Bi 6s": 0.005, "Bi 6p": 0.041}}, "ground_state": {"method": "r²SCAN", "program": "our DFT code", "energy_above_hull_meV_per_atom": 0, "magnetic_order": "none"}, "notes_on_the_results": {"notes": ["Within 1.5 eV of the Fermi level the density of states, per eV and atom and averaged over about 0.1 eV, is highest (1.25) at −0.55 eV. It stays above half of that from −1.78 to −0.28 eV, which reaches beyond those 1.5 eV. Within 1.5 eV of the Fermi level it is lowest (0.51) at +0.20 eV."]}, "run_times": {"this_property": ["Our DFT code, r²SCAN single point with density of states (9 atoms, 250 k-points, 1,800-point k-mesh for the density of states): 42 s on 16 vCPUs (AMD EPYC)."]}}